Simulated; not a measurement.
{"formula": "CrIrBe4", "space_group": "F-43m", "property": "Bader charges", "method": {"name": "r²SCAN, with Bader's analysis of the density", "program": "our DFT code", "known_error": "In our tests on over 100 crystals, our DFT code's and VASP's mean charges of an element differed by 0.01 e in the median, and by about 0.3 e at most, in perchlorates, where our DFT code's match a calculation with all the electrons."}, "notes": ["A Bader charge is not an oxidation state: in a salt it's usually smaller, and in an alloy it also counts how the atoms share the space.", "Our own script averages the atoms' charges, and gives any maximum of the density on a bond between two like atoms of a non-metal or metalloid to those atoms.", "Electrons between the atoms, as in an electride, count as an atom's unless the density has a maximum there.", "The values leave out spin–orbit coupling.", "The remaining notes are on the crystal's structure and ground state.", "r²SCAN can give a metal moments that are too large, or that the real one lacks, and can choose the wrong order."], "structure": {"cell": {"a": 6.116}, "sites": [["Cr", "4a", 0, 0, 0], ["Ir", "4c", 0.25, 0.25, 0.25], ["Be", "16e", 0.6249, 0.6249, 0.6249]], "relaxed_in": "r²SCAN", "starting_structure": "a calculated one from the Alexandria database"}, "values": {"mean_charges_e": {"Cr": 0.76, "Ir": -3.83, "Be": 1.45}, "mean_basin_volumes_Å3": {"Cr": 10.2, "Ir": 27.9, "Be": 2.3}, "electrons_outside_the_atoms_per_formula_unit": 2.74}, "ground_state": {"method": "r²SCAN", "program": "our DFT code", "energy_above_hull_meV_per_atom": 0, "magnetic_order": "ferromagnetic"}, "notes_on_the_results": {"notes": ["The density has maxima away from the nuclei, whose 2.74 electrons per formula unit belong to no atom.", "The basins leave out 17% of the cell, where the density is under 0.001 electrons per bohr³ or belongs to no atom."]}, "run_times": {"this_property": ["Our DFT code, r²SCAN single point with Bader charges (6 atoms, 12×12×12 k-mesh, spin-polarised): 19 s on 4 vCPUs (AMD EPYC)."]}}